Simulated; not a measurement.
{"formula": "La2YIr9", "space_group": "R-3m", "property": "orbital make-up of the electronic states", "method": {"name": "r²SCAN, with Löwdin's projections of the states", "program": "our DFT code", "known_error": "In our tests on 61 crystals, our DFT code and VASP agreed within 0.05 eV on a centre and 1 point on a share nine times in ten, but another choice of orbitals often changes a share by 10 to 60% of itself, and typically moves a centre by 0.1 eV, or by 0.3 for an early metal's d and 0.7 for a metal's p."}, "notes": ["Our DFT code projects the states on free atoms' orbitals, made orthogonal by Löwdin's method, and our own script averages over energy, so counts and shares are approximate.", "A shell's centre is the mean energy of the middle 80% of its filled states, over all its element's atoms, and its marks are the means around their 10% and 90% points. Its count includes its share of the bonds, so a formally empty shell has one too.", "Energies are from the Fermi level, and states are counted down to −12 eV, or −17 for La 5d and Y 4d. A shell may have gaps between its marks, so its centre is a mean and needn't be a level. Weight in a distant band can pull a mark far out, and the centre too.", "Densities of states are of both spins, and are converged to about 5%, except beside narrow peaks and in dips. Those at the Fermi level are averaged over about 0.1 eV, so beside a steep edge they take in its tail.", "The rest of the states lies in shells that aren't named, such as most elements' outer s, or in no orbital, as between the atoms. Most metals' empty p shells aren't projected on, so their neighbours' counts and shares take in part of that weight.", "The d shells of La and Y are wide enough to take in part of the neighbours' states, so their weight in the filled states and at the Fermi level can be too high.", "The f shell of La is empty in the free atom, so its count is mixed in from other states, and its weight in the filled states and at the Fermi level depends much on the projection.", "These states are calculated without spin–orbit coupling, which would split Ir 5d."], "values": {"filled_shells": {"La 5d": {"electrons_per_atom": 2.3, "centre_eV": -2.88, "lower_mark_eV": -5.9, "upper_mark_eV": -0.8}, "La 4f": {"electrons_per_atom": 0.2, "centre_eV": -1.85, "lower_mark_eV": -4.4, "upper_mark_eV": -0.4}, "Y 4d": {"electrons_per_atom": 2.0, "centre_eV": -2.97, "lower_mark_eV": -6.1, "upper_mark_eV": -0.5}, "Ir 5d": {"electrons_per_atom": 7.9, "centre_eV": -3.03, "lower_mark_eV": -5.6, "upper_mark_eV": -0.7}}, "states_at_the_fermi_level_per_eV_per_atom": 0.8, "mean_states_per_eV_per_atom_in_ranges_from_the_fermi_level": {"−1.5 to 0 eV": 1.19, "−0.3 to 0 eV": 0.79, "0 to 0.3 eV": 0.72, "0 to 1.5 eV": 0.65}, "shares_at_the_fermi_level_percent": {"Ir 5d": 81, "La 5d": 6, "Y 4d": 4, "La 4f": 1, "the rest": 9}, "states_at_the_fermi_level_per_eV_per_atom_of_its_element": {"La 5d": 0.27, "La 4f": 0.054, "Y 4d": 0.37, "Ir 5d": 0.86}}, "structure": {"cell": {"a": 5.329, "c": 26.696}, "sites": [["La", "6c", 0, 0, 0.1394], ["Y", "3a", 0, 0, 0], ["Ir", "3b", 0, 0, 0.5], ["Ir", "6c", 0, 0, 0.3317], ["Ir", "18h", 0.1646, 0.8354, 0.4127]], "relaxed_in": "r²SCAN", "starting_structure": "a calculated one from the Alexandria database"}, "ground_state": {"method": "r²SCAN", "program": "our DFT code", "energy_above_hull_meV_per_atom": 36, "magnetic_order": "none"}, "notes_on_the_results": {"notes": ["Within 1.5 eV of the Fermi level the density of states, per eV and atom and averaged over about 0.1 eV, is highest (1.57) at −1.00 eV. Within 1.5 eV of the Fermi level it is lowest (0.45) at +0.50 eV."]}, "run_times": {"this_property": ["Our DFT code, r²SCAN single point with density of states (12 atoms, 8×8×8 k-mesh, 15×15×15 k-mesh for the density of states): 53 s on 16 vCPUs (AMD EPYC)."]}}